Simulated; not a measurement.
{"material": "Fm-3m BaF₂(111) on Im-3m W(111)", "what": "A dielectric film's permittivity, and the inverse capacitance of its ideal interface, calculated in r²SCAN+rVV10", "check_against_measurements": "The interface capacitance from this method failed its check against measurements, so it is only an ideal, abrupt interface's and shouldn't be taken for a real device's. On six measured capacitors it did worse than guessing, being about 60 m²/F too low for two of amorphous Al₂O₃, for which sapphire stood in, and from 7 too low to 9 too high for the others. The permittivities were far better than guessing, but also missed the bars that were set beforehand: the static one through a few crystals with soft modes, and the electronic one narrowly.", "cell": {"method": "Both lattices are from r²SCAN+rVV10 in VASP, and the electrode is strained to fit the film. This is the pair's smallest fit, whose faces needn't be those that would grow. The learned potential PET-MAD, with D3's dispersion, relaxed 32 placings and chose the endings and how the two lie. r²SCAN+rVV10 in our DFT code then relaxed the stack to 0.01 eV/Å, within any symmetry that it nearly had, and with the electrode's last 3 Å held where that potential left it. The DFT runs have no spin. It wasn't searched for unstable modes, and nothing tests whether the two would react.", "film": {"bulk_lattice_lengths_A": [6.155, 6.155, 6.155], "atoms": 18, "thickness_between_outer_atoms_A": 19.4, "plane_at_the_interface_before_relaxing": "1 F"}, "electrode": {"bulk_lattice_lengths_A": [3.159, 3.159, 3.159], "atoms": 11, "thickness_between_outer_atoms_A": 9.0, "plane_at_the_interface_before_relaxing": "1 W", "strain_in_the_plane": "−2.6% and −2.6%"}, "shortest_distance_across": "2.12 Å, from the electrode's W to the film's F"}, "definitions": "The permittivity is along the film's normal. For a film of thickness t, 1/C per area is t/(ε ε₀) plus this one interface's inverse capacitance, and a capacitor's other interface adds its own. t counts from where the film would begin if all its atoms had the density of its middle, and each Å by which that plane is moved into the film adds 11.29/ε m²/F. A negative value only means that the film acts thinner than t. The added oxide thickness is the same quantity in Å of SiO₂. The electrode's imperfect screening is included. A small part of that, the Fermi level's rise within its bands, was worked out from its levels outside the program. Here t counts from 1.18 Å above the electrode's highest atom. Our DFT code's own output counts t from the input's dielectric_boundary, midway between the two sides, and lacks that small part, so it prints another value.", "with_relaxed_ions": {"method": "r²SCAN+rVV10, on 7×7 k-points with 0.15 eV of Gaussian smearing. A charged sheet over the film draws in 3×10¹² electrons per cm², and the values come from a straight line through the potential's change in the film. The ions relax in its field, at 0 K, with the film free along its normal and in shear but clamped in its plane. Constant forces cancel those that the first relaxation left.", "program": "Our DFT code (PAW, 500 eV)", "known_error": "The permittivity was a median of 4% from measurements at room temperature, on 39 crystals, but four of the five measured above 30 came out 18 to 110% too high. The inverse capacitance failed its check, and in trials on about 40 stacks a thicker film, a tighter relaxation or an electrode's finer k-mesh moved it by up to 0.8 m²/F, but for one that then fell into another structure.", "errors_from_the_lines_bend_and_any_leak_alone": {"permittivity": 0.02, "inverse_capacitance_m2_per_F": 0.04}, "static_permittivity": 7.41, "inverse_interface_capacitance_m2_per_F": 0.1, "added_oxide_thickness_A": 0.0}, "with_frozen_ions": {"method": "r²SCAN+rVV10, on 7×7 k-points with 0.15 eV of Gaussian smearing. A charged sheet over the film draws in 3×10¹² electrons per cm², and the values come from a straight line through the potential's change in the film. The ions are frozen.", "program": "Our DFT code (PAW, 500 eV)", "known_error": "The permittivity was 5% too high on average, against 36 measured crystals. This inverse capacitance wasn't compared with measurements. A k-mesh twice as fine moved it by up to 0.3 m²/F on ten electrodes. VASP repeated it within 0.5 on five of the six stacks that had a value in both codes.", "errors_from_the_lines_bend_and_any_leak_alone": {"permittivity": 0.005, "inverse_capacitance_m2_per_F": 0.1}, "electronic_permittivity": 2.3, "inverse_interface_capacitance_m2_per_F": -1.8, "added_oxide_thickness_A": -0.6}, "bulk_crystal": {"method": "The dielectric response of the film's bulk crystal in r²SCAN+rVV10, along the film's normal, at 0 K and in a fixed cell", "program": "our DFT code", "known_error": "Against measurements, the electronic value was 5% too high on average (41 crystals). The static one was a median of 5% off (43), but up to 60% too high where a mode is soft, and over three times too high in rutile.", "pressure_at_this_lattice_GPa": 0.2, "static_permittivity": 7.33, "electronic_permittivity": 2.3}, "structure": {"about": "As relaxed above. The first 18 atoms are the film's.", "cell_in_the_plane_A": [[4.352, 0.0], [-2.176, 3.769]], "symbols": "F Ba F F Ba F F Ba F F Ba F F Ba F F Ba F W W W W W W W W W W W", "positions_A": "2.18 3.77 36.54; 2.18 1.26 35.74; 0.01 2.52 34.83; 2.18 1.26 33.10; 0.01 2.52 32.19; 0.01 0.00 31.30; 0.01 2.52 29.52; 0.01 0.00 28.62; 2.18 1.26 27.73; 0.01 0.00 25.96; 2.18 1.26 25.06; 0.01 2.52 24.17; 2.18 1.26 22.39; 0.01 2.52 21.50; 2.18 3.77 20.62; 0.01 2.52 18.82; -2.17 3.77 17.93; 2.18 1.26 17.09; 0.01 0.00 6.00; 2.18 1.26 6.76; 0.01 2.52 7.60; 0.01 0.00 8.56; 2.18 1.26 9.52; 0.01 2.52 10.44; 0.01 0.00 11.39; 2.18 1.26 12.30; 0.01 2.52 13.32; 0.01 0.00 14.15; 2.18 1.26 14.98"}, "run_times": ["structure search with the learned potential PET-MAD and D3 (29 atoms): 86 s on 16 vCPUs (AMD EPYC).", "r²SCAN+rVV10 relaxation of the stack in our DFT code (29 atoms): 41 s on 16 vCPUs (AMD EPYC).", "r²SCAN+rVV10 gating of the stack with frozen ions in our DFT code (29 atoms): 59 s on 16 vCPUs (AMD EPYC).", "r²SCAN+rVV10 gating of the stack with relaxed ions in our DFT code (29 atoms): 166 s on 16 vCPUs (AMD EPYC).", "r²SCAN+rVV10 dielectric response of the bulk crystal in our DFT code (3 atoms): 16 s on 16 vCPUs (AMD EPYC)."]}